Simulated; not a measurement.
{"formula": "ScFeGe", "space_group": "Pnma", "property": "magnetocrystalline anisotropy and orbital moments", "method": {"name": "r²SCAN with spin–orbit coupling, in the projected form, by second variation, summed by tetrahedra, without the spins' canting", "program": "dft", "known_error": "On 20 ferromagnetic metals in our tests, given their measured structures and orders, it had the measured easy direction for 16 and the anisotropy constant within a factor of two for 10, but another order can reverse its sign. r²SCAN has no unique form for spins that can tilt. On 60 random magnets with small cells, in the DFT code but with smearing, older PAW data and coarser k-meshes, the spin–orbit part in its multicollinear form, which we trust less, differed from the projected form's by a median of 21%, and had the other sign for 6."}, "notes": ["The anisotropy is for 0 K, and includes the dipolar energy. We haven't tested the orbital moments against measurements.", "The remaining notes are on the crystal's structure and ground state.", "r²SCAN puts the magnetic metals Cr, Fe and Co too low in energy beside many of their compounds, so one that has been made can seem unstable, most of all where that element is among its competing phases.", "r²SCAN can give a metal moments that are too large, or that the real one lacks, and can choose the wrong order."], "values": {"anisotropy_constant_MJ_per_m3": 0.028, "anisotropy_energy_meV_per_magnetic_atom": 0.0084, "easy_axis": "b", "hard_axis": "c", "direction_is_clear_of_the_k_point_error": true, "orbital_moments_μB": {"spins along b": {"Fe": 0.063}, "spins along a": {"Fe": 0.062}}}, "structure": {"cell": {"a": 6.717, "b": 3.745, "c": 7.774}, "sites": [["Sc", "4c", 0.043, 0.25, 0.1769], ["Fe", "4c", 0.1211, 0.25, 0.5515], ["Ge", "4c", 0.2528, 0.25, 0.8687]], "relaxed_in": "r²SCAN", "starting_structure": "a calculated one from the Open Quantum Materials Database"}, "ground_state": {"method": "r²SCAN", "program": "dft", "energy_above_hull_meV_per_atom": 12, "magnetic_order": "antiferromagnetic"}, "notes_on_the_results": {"notes": ["In the calculated order, spins are parallel out to 3.75 Å, and opposed in all of the Fe–Fe pairs at 4.56 Å and in all at 4.65 Å. The real crystal's pattern can be another.", "Spin–orbit coupling is added to the collinear state by second variation. In r²SCAN the spin moments within atomic spheres are Sc ±0.03, Fe ±2.74 μB.", "The easiest direction is b. Spins along a cost 0.0084 meV per magnetic atom more, and along c, the hardest, 0.0780. The barrier between the first two is K = 0.0276 MJ/m³, to within about 0.0120 from the k-points and how they are summed.", "In meV per magnetic atom, the energy along a less that along b is made of −0.0193 from spin–orbit coupling in second variation with smearing, −0.0027 from removing the smearing and +0.0304 from the dipolar fields between the atoms (without a sample's shape). Half the change in each element's spin–orbit energy is Sc −0.0039, Fe −0.0203, Ge +0.0042. That splits what two elements cause together equally between them, and would add up to the first part if second order were exact.", "Orbital moments are means over a site's atoms, projected on orthogonalised (Löwdin) atomic orbitals, in second variation, and positive where parallel to the atom's spin.", "The dipolar part is summed over the spin density of the run without spin–orbit coupling. It leaves out each atom's field on itself, taking an atom to be all the points that lie nearest to it. With touching spheres as the atoms, it would be +0.0301 meV per magnetic atom, in place of +0.0304.", "In its projected form, r²SCAN sees the spin density only along the direction that is being tested, so a tilt of the spins away from that direction has no exchange field. Symmetry lets the spins cant when they lie along some of these directions. The projected form leaves out the energy of that canting, which can exceed the whole anisotropy, and reverse its sign.", "The finest k-mesh has 2,000 points. The directions' energies are summed on it by tetrahedra, which have no smearing but converge more slowly with the k-mesh. The density, the spin and orbital moments and the elements' shares have a Gaussian smearing of 0.1 eV. The PAW data and the cutoff, of 561 eV, are the defaults of the DFT code."]}, "run_times": {"this_property": ["r²SCAN single point (12 atoms, 250 k-points, spin-polarised): 21 s on 8 vCPUs (Intel Xeon).", "NumPy and SciPy, dipolar sum over the spin density: 3 s on 8 vCPUs (Intel Xeon).", "r²SCAN single point with force-theorem magnetic anisotropy, continued from the converged state (12 atoms, 250 k-points, 2,000-point k-mesh for the non-self-consistent bands, spin-polarised): 4.1 min on 8 vCPUs (Intel Xeon).", "Together these used 36 vCPU-minutes."]}}